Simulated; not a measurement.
{"step": "Hf(MeCp)* → Hf* + (MeCp)*", "abbreviations": {"MeCp": "methylcyclopentadienyl, C6H7"}, "face": "HfN(100)", "about": "Part of a network of reactions for the thermal atomic layer deposition of HfN on itself. The slab was cut from the crystal at rev-vdW-DF2's lattice (a = 4.529 Å), and is 6.9 Å thick, with its lowest 50% of atoms held and Hf and N outermost. In rev-vdW-DF2 it had the lowest surface energy of 6 endings with the film's own formula, of 6 low-index faces that aren't polar, each in its smallest cell. In rev-vdW-DF2's tests of this slab with Cl, CO and an adatom, a finer k-mesh than the energies' moved an energy of adsorption by up to 0.02 eV (1.1%), a wider cell (where the site was the same) by 0.01 eV (0.6%), and more held layers by 0.07 eV (3.0%), where the percentages are of those energies' mean size. Its low work function can bring the program's warning of density in the vacuum, but 7.5 Å more vacuum moved the energies of NH₃, NH₂ and Br by at most 0.001 eV (0.1% of their binding). Vibrations are taken on a rigid slab, so by the reduced mass the stretch of a bond to one of its N, other than H's, can be a quarter or more too low.", "method": "Plane-wave PAW DFT in our DFT code. rev-vdW-DF2 made the structures and vibrations, from starts that learned potentials proposed, and r²SCAN+rVV10, optB88-vdW and RPBE are single points on those structures. optB88-vdW is close kin to rev-vdW-DF2, so their agreement shows little, and RPBE has no dispersion, so it binds large fragments too weakly. A star marks what is adsorbed. Each fragment is alone in its cell on a clean face, where a film that grows is crowded and rough. Energies are electronic, with no zero-point energy unless they say so. The slab is Hf40N40, with its lowest 40 atoms held, in a cell of 1.03 nm² by 25 Å, with a dipole correction. Its k-mesh is 2×2 shifted for structures and 3×3 for energies, which are extrapolated from a Gaussian smearing of 0.2 eV. Each energy had a search for lower electronic states. rev-vdW-DF2's also tested for a magnet, and the other methods have spin only where it found one. Wavenumbers are with the slab held still, so by the reduced mass the stretch of a bond to one of its atoms is too low, by up to about half where that atom is much the lighter. Reactants and products are each at their lowest found, and apart, from runs that aren't among those timed here. Atoms count as bonded within 1.22 times the sum of their covalent radii plus 0.1 Å, and hollows of different stacking aren't told apart.", "search": "The learned potential PET-MAD began 32 scans, and refined the lowest, which it also tried at 24 other places. Another learned potential climbed from 32 copies of the lowest tops. DFT tried 1 of the lowest paths, and a lower one may exist. Moves between sites and conformers are taken to be faster than the step. One calculator jumped between all these structures, which is the likely cause of any warning on its trajectory's energy.", "known_errors": ["Against 15 barriers of small molecules on Ru, Rh, Ir and NiAl, derived from measurements (three are those of functionals that match molecular beams, one of them RPBE), the mean absolute error was 0.41 eV (46% of the mean size) in rev-vdW-DF2, 0.50 (55%) in r²SCAN+rVV10, 0.35 (39%) in optB88-vdW and 0.16 (18%) in RPBE. On average rev-vdW-DF2 put the 7 from the gas 0.56 eV (77%) too low, the 5 splittings on the surface 0.29 eV (31%) too low and the 3 recombinations 0.28 eV (22%) too high. In rev-vdW-DF2, 29 differences between them of over 0.2 eV (0.87 on average) were 58% off, and 86% had the right sign. So rev-vdW-DF2 missed our pass mark (0.2 eV and 25%, with differences under 50% off and 85% right in sign). RPBE met it. Trends between faces are barely tested. No measured case had a halogen, a precursor or a large ligand, or was on Mo or a silicide.", "In all 26 whole reactions that were checked against tabulated enthalpies (of metal halides, carbonyls and RuO₄), all four methods put the way from the gaseous precursor to the film too far uphill, by a mean 1.6 to 1.9 eV a molecule (47% to 57% of the mean size). Their spread doesn't show this error, and how it's shared among the steps is unknown.", "A random 162 steps were searched again on PET-MAD alone, about three times as hard and from another seed. In rev-vdW-DF2 its top was over 0.1 eV lower (about 14% of a typical barrier) in 24, and that much higher in 11. Only 10 of the lower ones were converged saddles that lead to the products, and those were at most 0.5 eV lower.", "As a test of the program alone, VASP made r²SCAN+rVV10 single points on the same structures for 1099 steps of smaller fragments without spin. Its barriers differed from our DFT code's by a mean 0.004 eV (0.6% of their mean size), and by at most 0.03."], "outcome": "The top is a saddle that was converged on DFT's forces, with a negative curvature along its mode. DFT relaxations from its two sides gave the structures before and after it. Those could stop at 0.05 eV/Å, so either may be a shelf and no true minimum. It's the highest point of a path of several stages, not all of which DFT followed.", "top_above_the_reactants_eV": {"rev-vdW-DF2": 1.26, "r²SCAN+rVV10": 1.3, "optB88-vdW": 1.17, "RPBE": 2.0, "range": "0.83 eV, 58% of their mean size (0.13 eV without RPBE)"}, "reaction_energy_eV": {"rev-vdW-DF2": 1.17, "r²SCAN+rVV10": 1.17, "optB88-vdW": 1.07, "RPBE": 1.81, "range": "0.74 eV, 57% of their mean size (0.10 eV without RPBE)", "signs": "agree"}, "rates": {"about": "By transition-state theory, at kT/h over the highest in free energy of the top and the two sides, with no tunnelling, diffusion or count of equivalent paths. Where two fragments meet, a constant is per site, and is to be multiplied by both coverages. The adsorbate's atoms vibrate harmonically on a rigid slab, with imaginary modes and those under 50 cm⁻¹ raised to that, which understates the entropy of what is loosely bound.", "°C": [200, 300, 400], "forward": {"rev-vdW-DF2_zero_point_change_to_the_top_eV": -0.08, "rev-vdW-DF2_prefactor_over_the_top_at_300_°C_per_s": "1.4e+12", "log10_rate_constant_per_s": {"rev-vdW-DF2": [-0.5, 1.7, 3.3], "r²SCAN+rVV10": [-0.9, 1.4, 3.0], "optB88-vdW": [0.5, 2.6, 4.0], "RPBE": [-8.4, -4.8, -2.2], "range": [8.9, 7.4, 6.2], "range_without_RPBE": [1.4, 1.2, 1.0]}}, "backward": {"rev-vdW-DF2_zero_point_change_to_the_top_eV": -0.02, "rev-vdW-DF2_prefactor_over_the_top_at_300_°C_per_s": "8.1e+11", "log10_rate_constant_per_s": {"rev-vdW-DF2": [11.2, 11.3, 11.4], "r²SCAN+rVV10": [10.8, 11.0, 11.1], "optB88-vdW": [11.1, 11.2, 11.3], "RPBE": [10.1, 10.4, 10.6], "range": [1.1, 0.9, 0.8], "range_without_RPBE": [0.4, 0.3, 0.3]}}}, "in_rev-vdW-DF2": {"apart": {"Hf(MeCp)*": "Hf to 4 Hf and 1 N", "Hf*": "Hf to 4 Hf and 1 N", "(MeCp)*": "C to 1 Hf (×2)"}, "along_the_path": {"before": {"eV_against_the_top_on_the_structures_mesh": -0.18, "parting_Hf1–C7_Å": 2.48, "bonded": "Hf to 4 Hf and 1 N; C to 1 Hf (×2); C to 2 Hf"}, "top": {"eV_against_the_top_on_the_structures_mesh": 0.0, "parting_Hf1–C7_Å": 3.24, "bonded": "Hf to 4 Hf and 1 N; C to 1 Hf (×2)"}, "after": {"eV_against_the_top_on_the_structures_mesh": -0.06, "parting_Hf1–C7_Å": 3.85, "bonded": "Hf to 4 Hf and 1 N; C to 1 Hf (×2)"}}, "at_the_top": {"bonds_to_the_slab_Å": {"Hf1–N(s)": [2.08], "Hf1–Hf(s)": [3.02, 3.06, 3.08, 3.12], "C7–Hf(s)": [2.65], "C9–Hf(s)": [2.77]}, "own_bonds_Å": {"C2–C6": 1.5, "C6–C7": 1.44, "C7–C9": 1.45, "C9–C11": 1.41, "C6–C13": 1.42, "C11–C13": 1.43}, "bader_charge_e": -0.48, "bader_charges_e": {"Hf1": 0.31, "C2": 0.01, "C6": -0.1, "C7": -0.24, "C9": -0.18, "C11": -0.13, "C13": -0.13}, "work_function_eV": {"clean": 2.87, "with_it": 2.98}, "d_band_centre_of_the_bonded_atoms_when_clean_eV": 1.44, "moment_of_the_cell_μB": 1.2, "largest_move_of_a_slab_atom_Å": 0.2, "wavenumbers_cm-1": "56i 58 67 70 74 141 148 177 200 250 285 326 573 586 614 670 694 738 794 840 900 955 970 999 1019 1040 1158 1211 1301 1351 1353 1368 1422 1431 1450 2854 2896 2941 2969 3056 3070 3088", "structure_Å": "Hf1 0.00 0.00 2.00; C2 -3.64 -1.90 3.09; H3 -4.70 -2.12 2.91; H4 -3.53 -1.75 4.18; H5 -3.38 -0.95 2.60; C6 -2.74 -3.02 2.64; C7 -1.30 -2.92 2.54; H8 -0.75 -2.15 3.10; C9 -0.79 -4.27 2.47; H10 0.26 -4.54 2.65; C11 -1.89 -5.16 2.50; H12 -1.81 -6.25 2.56; C13 -3.08 -4.39 2.58; H14 -4.09 -4.79 2.72; Hf(s) 0.99 2.00 -0.04; Hf(s) 2.00 -1.11 -0.04; Hf(s) -2.10 0.95 -0.04; Hf(s) -1.09 -2.14 0.01; N(s) -0.05 -0.08 -0.08; Hf(s) -0.09 -5.11 -0.08"}}, "run_times": ["a search for a fragment's poses with the learned potential PET-MAD (94 atoms): 425 s on 16 vCPUs (AMD EPYC).", "a search for a step's saddles with the learned potential PET-MAD (94 atoms): 2,011 s on 16 vCPUs (Intel Xeon).", "rev-vdW-DF2 search for a saddle and its ends in our DFT code, with the learned potential PET-MAD choosing the steps, 2 runs (94 atoms): 1,524 to 2,236 s each on 16 vCPUs (Intel Xeon).", "rev-vdW-DF2 relaxation of a slab in our DFT code (80 atoms): 41 s on 16 vCPUs (AMD EPYC).", "rev-vdW-DF2 single point on a slab in our DFT code, with a search for lower electronic states, 3 runs (80 to 94 atoms): 50 to 1,352 s each on 16 vCPUs (AMD EPYC, Intel Xeon).", "r²SCAN+rVV10 single point on a slab in our DFT code, with a search for lower electronic states, 2 runs (80 to 94 atoms): 185 to 1,519 s each on 16 vCPUs (AMD EPYC).", "optB88-vdW single point on a slab in our DFT code, with a search for lower electronic states, 2 runs (80 to 94 atoms): 68 to 754 s each on 16 vCPUs (AMD EPYC, Intel Xeon).", "RPBE single point on a slab in our DFT code, with a search for lower electronic states, 2 runs (80 to 94 atoms): 60 to 393 s each on 16 vCPUs (AMD EPYC).", "searches for saddles and their ends with a learned potential, and not DFT (94 atoms): 10 s on one shared H100.", "rev-vdW-DF2 force constants of an adsorbate by finite differences in our DFT code, 3 runs (94 atoms): 964 to 2,520 s each on 16 vCPUs (AMD EPYC, Intel Xeon)."]}